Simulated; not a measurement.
{"material": "amorphous SiO₂/largely crystalline HfO₂ with an oxide layer of 50% Li and 50% U", "family": "dipole layers between amorphous silica and largely crystalline hafnia", "design": {"dopant": "Li", "codopant": "U", "share": 50}, "added_cations_1e14_per_cm2": {"Li": 3.63, "U": 3.63}, "method": "Learned potentials made this structure. NEP89 quenched the two films, and PET-MAD relaxed them, and then, with every mass set to 25 u, melted the middle of the stack at 5000 K, held it at 3200 K for 4.5 ps, cooled it to 1400 K in 9 ps and then to 100 K, and relaxed it. r²SCAN at 500 eV (PAW, Γ point, dipole correction) then relaxed it for up to 12 steps, towards 0.12 eV/Å. Atoms tagged 0 stayed where the potentials put them, and those tagged 2 moved as one body. The undoped stacks' and crystalline oxides' values were calculated beforehand in the DFT code, with the same PAW files. A threshold shift is the vacuum step of a blank, which is the same stack with a layer of HfO₂, less this stack's.", "check_against_measurements": "This method missed its check: for six elements, differences between mean shifts were 0.32 V off, where 0.25 was allowed and predicting no change gives 0.44. That supports a large change's direction, and not its size. The other quantities are unchecked. No measured shift was compared for Li. No measured shift was compared for U.", "limits": "There is no silicon channel, gate metal or fixed charge, and the layer was put at the interface by hand. The potentials have no explicit long-range electrostatics. PET-MAD's energies favour large dipoles more than r²SCAN's do, so it probably exaggerates differences between layers. The slab's free faces can set its gap. The melt's height is fixed by an assumed volume for each oxide, which the added thickness mostly repeats.", "note": "This is one small glass. Its step scatters from glass to glass by 0.6 to 1.2 V, depending on the layer, so only the mean of many is a prediction. A state's shares are as the DFT code divides it among the atoms, and another division would give other shares.", "zero_of_the_shifts": "The blank only adds HfO₂ to HfO₂, which should shift nothing, yet its vacuum step lies 0.26 ± 0.05 V from that of the stack with no layer, for an unknown cause. So the zero of these shifts is unsure by about that much, and those from the blank were mostly more negative than the measured ones.", "threshold_shift_of_all_cells_V": {"mean": -0.603, "standard_error": 0.077, "cells": 122, "mean_from_the_stack_with_no_layer": -0.338}, "r2SCAN": {"vacuum_step_hafnia_less_silica_eV": -0.897, "slab_gap_eV": 1.297, "highest_filled_state_shares": {"O": 0.95, "Si": 0.0, "Hf": 0.05, "U": 0.0, "Li": 0.0}, "lowest_empty_state_shares": {"O": 0.13, "Si": 0.0, "Hf": 0.0, "U": 0.87, "Li": 0.0}, "threshold_shift_V": -0.893, "largest_force_left_eV_per_angstrom": 0.085, "dopants": {"Li": {"effective_coordination_number": 3.05, "oxygen_bond_angstrom": 1.985, "share_of_its_oxygens_on_Si": 0.45, "share_of_its_oxygens_on_Hf": 0.36}, "U": {"effective_coordination_number": 5.57, "oxygen_bond_angstrom": 2.079, "share_of_its_oxygens_on_Si": 0.3, "share_of_its_oxygens_on_Hf": 0.65}}, "Si_O_Si_bridges": 42, "oxygens_on_one_Si": 12, "O_O_bonds": 0}, "structure_from_the_learned_potentials": {"cell_angstrom": [10.5, 10.5, 29.0], "elements": "O O Si O Si O Si O O O O Si O Si O O Si O O O O O O Si O O O O Si O O O Si Si Si O O Si O O Si O Si O O Si Si O O Si O Si Si O Si Si O O O O O O O O O O O Si O O Si Si Hf O O Hf O Hf Hf O O O O O O Hf O Hf O O O O O Hf Hf O Hf Hf O O Hf Hf O O Hf Hf Hf O O Hf O Hf O O O O O O Hf Hf O O O Hf O Hf O O O O O O O O O O O O Hf O O O Hf Hf O O O O U O Li O Li U O O O O U Li O O O U O Li", "tags": "1110001100010010101011111100111101111010010011000101000010111001101101012222221122122222112122221221112112112121112222121212112111211111211211211111111111111111111111", "positions_angstrom": [[7.207, 2.679, 10.372], [3.421, 5.427, 10.089], [0.758, 7.219, 11.373], [10.055, 2.446, 9.089], [4.059, 4.326, 6.139], [10.076, 6.903, 7.931], [3.191, 6.029, 11.557], [7.878, 1.283, 12.492], [9.13, 8.247, 6.052], [6.52, 6.773, 7.894], [8.006, 0.011, 5.984], [4.506, 8.758, 10.867], [5.602, 4.932, 6.073], [1.937, 6.441, 5.831], [1.007, 8.584, 12.116], [5.473, 0.71, 6.721], [6.983, 5.322, 12.251], [7.048, 4.171, 8.126], [7.331, 6.898, 12.282], [9.766, 10.467, 7.837], [9.057, 0.412, 10.319], [5.531, 7.952, 9.919], [3.645, 9.666, 9.771], [3.003, 0.614, 9.54], [4.846, 3.357, 9.449], [9.714, 6.816, 11.497], [3.003, 5.303, 5.293], [2.064, 6.485, 7.456], [8.977, 0.213, 11.919], [1.423, 0.386, 15.503], [2.026, 3.365, 9.339], [2.67, 8.65, 14.69], [3.913, 1.186, 6.565], [8.403, 7.748, 11.427], [6.385, 3.856, 9.609], [9.839, 10.36, 17.586], [1.603, 5.96, 11.965], [9.46, 9.825, 6.347], [6.388, 5.087, 10.72], [7.665, 1.368, 8.179], [1.809, 9.397, 6.088], [8.114, 7.866, 9.846], [6.841, 5.403, 7.07], [6.835, 9.361, 8.097], [8.458, 9.182, 12.151], [0.951, 2.305, 9.903], [6.793, 7.977, 8.953], [0.389, 10.054, 5.563], [3.007, 0.001, 5.856], [7.241, 2.748, 16.545], [3.948, 2.685, 5.847], [3.438, 4.13, 9.153], [1.074, 7.456, 8.292], [0.328, 6.162, 5.526], [9.141, 1.09, 8.853], [9.542, 6.713, 6.404], [3.45, 1.46, 10.941], [3.537, 4.511, 7.62], [5.208, 9.572, 12.021], [5.773, 2.785, 12.592], [1.255, 7.429, 9.853], [3.166, 1.264, 8.011], [1.465, 8.93, 7.651], [1.045, 2.436, 11.533], [3.615, 7.578, 11.555], [2.218, 7.992, 5.326], [10.284, 0.438, 12.781], [7.292, 2.689, 12.001], [8.254, 5.712, 6.291], [1.393, 0.749, 9.652], [6.946, 0.243, 7.227], [2.394, 1.755, 12.221], [9.767, 8.839, 23.27], [2.763, 2.342, 21.701], [8.012, 4.746, 23.696], [8.015, 0.932, 22.181], [9.761, 2.344, 21.698], [4.514, 0.932, 22.184], [3.582, 3.711, 17.282], [8.243, 0.542, 20.038], [2.763, 7.59, 21.684], [1.015, 9.984, 23.702], [0.262, 7.789, 14.798], [8.018, 9.988, 23.702], [9.765, 5.062, 21.882], [6.265, 8.841, 23.274], [6.263, 10.317, 21.892], [1.016, 6.178, 22.164], [7.808, 1.34, 15.906], [3.697, 5.03, 15.544], [4.511, 9.987, 23.707], [2.849, 2.237, 18.572], [9.77, 7.59, 21.682], [2.765, 3.595, 23.282], [6.264, 3.598, 23.278], [8.012, 2.302, 23.654], [2.881, 0.215, 19.233], [9.763, 3.596, 23.28], [9.766, 10.316, 21.886], [7.873, 5.873, 20.052], [9.673, 6.213, 19.35], [5.99, 5.763, 19.252], [4.516, 2.3, 23.658], [3.89, 5.192, 12.713], [4.963, 8.637, 17.521], [1.015, 0.931, 22.18], [1.082, 2.998, 19.265], [4.028, 8.978, 19.366], [1.014, 7.542, 23.64], [9.952, 9.94, 19.55], [1.015, 4.74, 23.698], [2.094, 7.009, 15.753], [5.138, 9.221, 15.594], [0.892, 7.911, 17.185], [6.265, 5.063, 21.876], [8.017, 7.548, 23.636], [6.26, 2.343, 21.697], [2.766, 5.06, 21.884], [2.667, 7.48, 19.462], [8.015, 6.181, 22.162], [6.171, 5.199, 13.65], [4.516, 4.744, 23.698], [4.287, 6.303, 20.07], [2.764, 8.839, 23.272], [1.826, 4.47, 17.858], [10.409, 4.356, 16.762], [1.01, 2.297, 23.655], [4.576, 0.936, 20.07], [0.937, 1.043, 19.967], [6.793, 2.396, 18.064], [6.267, 7.593, 21.684], [9.485, 6.115, 17.33], [0.991, 5.368, 15.405], [2.884, 2.897, 13.257], [1.425, 9.163, 19.554], [4.945, 0.888, 14.173], [4.518, 7.547, 23.636], [9.263, 8.206, 18.894], [6.437, 0.964, 19.301], [2.764, 10.315, 21.888], [6.316, 10.076, 17.986], [1.07, 6.324, 20.036], [4.515, 6.179, 22.163], [0.859, 9.532, 13.8], [3.401, 10.318, 17.3], [0.266, 2.353, 17.556], [2.399, 0.382, 13.091], [9.599, 9.996, 15.037], [9.996, 1.246, 15.921], [3.291, 7.256, 17.452], [5.129, 0.871, 12.23], [5.108, 4.334, 18.299], [6.894, 10.16, 16.03], [4.659, 3.859, 14.122], [8.512, 3.717, 16.517], [5.978, 3.302, 15.684], [6.151, 7.127, 17.941], [0.05, 2.897, 15.021], [9.578, 8.194, 16.557], [5.581, 8.742, 13.659], [7.844, 8.349, 16.017], [10.057, 4.259, 19.004], [3.537, 2.326, 15.832], [3.541, 0.265, 15.224], [8.068, 4.079, 12.401], [1.138, 4.141, 13.816]]}, "structure_after_r2SCAN": {"cell_angstrom": [10.5, 10.5, 29.0], "elements": "O O Si O Si O Si O O O O Si O Si O O Si O O O O O O Si O O O O Si O O O Si Si Si O O Si O O Si O Si O O Si Si O O Si O Si Si O Si Si O O O O O O O O O O O Si O O Si Si Hf O O Hf O Hf Hf O O O O O O Hf O Hf O O O O O Hf Hf O Hf Hf O O Hf Hf O O Hf Hf Hf O O Hf O Hf O O O O O O Hf Hf O O O Hf O Hf O O O O O O O O O O O O Hf O O O Hf Hf O O O O U O Li O Li U O O O O U Li O O O U O Li", "tags": "1110001100010010101011111100111101111010010011000101000010111001101101012222221122122222112122221221112112112121112222121212112111211111211211211111111111111111111111", "positions_angstrom": [[7.209, 2.684, 10.354], [3.42, 5.442, 10.108], [0.777, 7.26, 11.379], [10.055, 2.446, 9.089], [4.059, 4.326, 6.139], [10.076, 6.903, 7.931], [3.212, 6.085, 11.561], [7.835, 1.286, 12.478], [9.13, 8.247, 6.052], [6.52, 6.773, 7.894], [8.006, 0.011, 5.984], [4.525, 8.8, 10.86], [5.602, 4.932, 6.073], [1.937, 6.441, 5.831], [1.021, 8.634, 12.107], [5.473, 0.71, 6.721], [7.016, 5.326, 12.231], [7.048, 4.171, 8.126], [7.355, 6.9, 12.284], [9.766, 10.467, 7.837], [9.028, 0.403, 10.306], [5.538, 7.965, 9.928], [3.657, 9.695, 9.77], [3.002, 0.634, 9.537], [4.847, 3.381, 9.459], [9.736, 6.85, 11.513], [3.003, 5.303, 5.293], [2.064, 6.485, 7.456], [8.945, 0.23, 11.902], [1.381, 0.58, 15.418], [2.027, 3.387, 9.323], [2.683, 8.805, 14.702], [3.913, 1.186, 6.565], [8.413, 7.76, 11.426], [6.39, 3.867, 9.602], [9.883, 10.496, 17.571], [1.629, 6.015, 11.993], [9.46, 9.825, 6.347], [6.419, 5.109, 10.701], [7.665, 1.368, 8.179], [1.809, 9.397, 6.088], [8.117, 7.867, 9.848], [6.841, 5.403, 7.07], [6.835, 9.361, 8.097], [8.454, 9.194, 12.16], [0.954, 2.327, 9.886], [6.793, 7.977, 8.953], [0.389, 10.054, 5.563], [3.007, 0.001, 5.856], [7.249, 2.926, 16.56], [3.948, 2.685, 5.847], [3.441, 4.151, 9.158], [1.074, 7.456, 8.292], [0.328, 6.162, 5.526], [9.141, 1.09, 8.853], [9.542, 6.713, 6.404], [3.451, 1.511, 10.919], [3.537, 4.511, 7.62], [5.232, 9.64, 11.996], [5.768, 2.856, 12.539], [1.262, 7.432, 9.853], [3.166, 1.264, 8.011], [1.465, 8.93, 7.651], [1.038, 2.483, 11.512], [3.616, 7.636, 11.548], [2.218, 7.992, 5.326], [10.267, 0.498, 12.726], [7.294, 2.708, 11.979], [8.254, 5.712, 6.291], [1.396, 0.765, 9.662], [6.946, 0.243, 7.227], [2.394, 1.825, 12.187], [9.724, 9.07, 23.217], [2.72, 2.573, 21.649], [7.969, 4.977, 23.644], [7.973, 1.163, 22.129], [9.719, 2.575, 21.646], [4.471, 1.163, 22.132], [3.54, 3.864, 17.262], [8.212, 0.703, 19.991], [2.721, 7.821, 21.632], [0.972, 10.215, 23.649], [0.284, 7.911, 14.789], [7.975, 10.219, 23.65], [9.723, 5.293, 21.83], [6.223, 9.072, 23.221], [6.221, 10.548, 21.84], [0.974, 6.408, 22.112], [7.826, 1.517, 15.93], [3.706, 5.104, 15.507], [4.469, 10.218, 23.655], [2.788, 2.392, 18.537], [9.727, 7.821, 21.63], [2.723, 3.826, 23.23], [6.222, 3.829, 23.225], [7.97, 2.533, 23.601], [2.831, 0.387, 19.221], [9.721, 3.827, 23.228], [9.724, 10.547, 21.834], [7.836, 6.066, 20.01], [9.638, 6.36, 19.322], [5.946, 5.903, 19.25], [4.474, 2.531, 23.606], [3.943, 5.295, 12.734], [4.965, 8.787, 17.518], [0.972, 1.162, 22.128], [1.051, 3.18, 19.254], [3.983, 9.154, 19.306], [0.972, 7.772, 23.588], [9.92, 10.079, 19.571], [0.973, 4.971, 23.646], [2.108, 7.133, 15.73], [5.164, 9.439, 15.576], [0.931, 8.017, 17.177], [6.222, 5.294, 21.824], [7.975, 7.779, 23.583], [6.218, 2.574, 21.645], [2.724, 5.291, 21.832], [2.623, 7.646, 19.401], [7.973, 6.412, 22.11], [6.222, 5.18, 13.644], [4.474, 4.975, 23.646], [4.24, 6.491, 20.018], [2.722, 9.07, 23.22], [1.8, 4.646, 17.842], [10.375, 4.513, 16.72], [0.968, 2.528, 23.602], [4.524, 1.121, 20.022], [0.881, 1.227, 19.927], [6.822, 2.593, 18.086], [6.224, 7.824, 21.631], [9.478, 6.285, 17.292], [1.008, 5.488, 15.371], [2.884, 2.988, 13.203], [1.39, 9.338, 19.529], [4.886, 1.097, 14.106], [4.476, 7.778, 23.583], [9.251, 8.361, 18.848], [6.403, 1.154, 19.302], [2.722, 10.546, 21.836], [6.253, 10.283, 17.977], [1.036, 6.505, 19.988], [4.473, 6.41, 22.111], [0.858, 9.643, 13.753], [3.333, 10.479, 17.25], [0.226, 2.524, 17.525], [2.402, 0.457, 13.06], [9.597, 10.109, 15.005], [10.007, 1.363, 15.922], [3.319, 7.397, 17.391], [5.095, 0.947, 12.158], [5.056, 4.482, 18.29], [6.928, 10.332, 16.109], [4.665, 3.896, 14.108], [8.453, 3.964, 16.482], [5.953, 3.402, 15.696], [6.122, 7.278, 17.951], [-0.023, 3.037, 15.008], [9.598, 8.337, 16.539], [5.678, 8.943, 13.659], [7.836, 8.53, 16.093], [10.02, 4.417, 18.952], [3.534, 2.442, 15.826], [3.56, 0.381, 15.219], [8.101, 4.081, 12.372], [1.116, 4.264, 13.801]]}, "run_times": ["melt and quench of 2 cells with the learned potential PET-MAD, 64 runs (166 atoms): 2,204 to 5,526 s each on 4 vCPUs (AMD EPYC, Intel Xeon).", "r²SCAN relaxation, 127 runs (166 atoms): 460 to 5,782 s each on 16 vCPUs (AMD EPYC, Intel Xeon).", "HSE06 single point, 4 runs (166 atoms): 668 to 1,312 s each on 16 vCPUs (AMD EPYC, Intel Xeon)."]}